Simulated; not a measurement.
{"material": "amorphous In₀.₆Si₀.₄O₁.₇ on GaN", "family": "amorphous insulators on GaN and silicon carbide", "design": {"channel": "GaN", "host": "In", "guest": "Si", "share": 0.4, "nitrogen": 0}, "what": "one periodic stack of amorphous In₀.₆Si₀.₄O₁.₇ and GaN(0001), with two interfaces", "formula": "Ga120In28H18N120O89Si19", "method": "Quenched from the melt with the learned potential PET-MAD, and partly relaxed in r²SCAN with the channel's inner planes held. The barriers use this stack's line-up, HSE06 edges for the channel, and dielectric-dependent PBE0 edges for the vibrating glass. The channel is two mirrored halves, whose backs are capped with hydrogen and face each other across a gap.", "check_against_measurements": {"summary": "Barriers for holes were compared with 18 photoemission values from three groups, mostly of simple oxides on GaN. A change of insulator within one group's values was 0.63 eV off, against 1.03 eV for predicting no change, but among the metal oxides alone it was hardly better than predicting no change. Barriers for electrons failed the same check (1.6 eV off, no better than no change), and oxynitrides, the interface's own dipole and the other properties are unchecked.", "properties": {"barrier for holes": {"bar": "missed, with an error in a change of 0.63 eV, where 0.5 was allowed and predicting no change gives 1.03", "least_change_taken_as_resolved": "0.65 eV"}}, "failed": {"barrier for electrons": "an error in a change of 1.63 eV, against a bar of 0.50 and 1.60 for predicting no change"}}, "known_limit": "Against 12 measured cases on GaN and SiC, ten of this method's conduction edges were within about 0.8 eV, as often high as low. MgO's was about 3 eV too low, and that of an oxide of Al and Ti 1.5 eV too high. So a change in the barrier for electrons between insulators was no better than predicting none.", "caveats": ["By our own rule, a cell is partly crystallised if its cations' strongest Bragg peak is over half a perfect crystal's. Glassy ones have 0.15 to 0.4 of it, and some lie between.", "The hybrid's gaps of these glasses can miss those of real films by about 2 eV either way. Silica's is 9.9 eV against a measured 8.9 (Afanas'ev and Stesmans, 2000), and MgO's barriers on GaN are 2.3 eV for holes and 0.1 for electrons, against a measured 1.2 and 2.8 (Supardan and colleagues, 2019)."], "quench_ps": 13.8, "partly_crystallised": false, "strongest_bragg_peak_of_the_cations": 0.204, "barriers_ev": {"electrons": 0.797, "holes": 0.63}, "r2scan_gap_at_one_k_point_ev": 1.42, "largest_force_left_ev_angstrom": 0.128, "structure_from_learned_potential": {"lattice_angstrom": [[9.567, 5.524, 0.0], [-9.567, 5.524, 0.0], [0.0, 0.0, 48.77]], "sites_fractional": [["Ga", 0.002, 0.4976, 0.5734], ["Ga", 0.1734, 0.8346, 0.5763], ["Ga", 0.0034, 0.0009, 0.5757], ["Ga", 0.1682, 0.3331, 0.5761], ["Ga", 0.3334, 0.6646, 0.5746], ["Ga", 0.3344, 0.1665, 0.5774], ["Ga", 0.5023, 0.5019, 0.5737], ["Ga", 0.6715, 0.8348, 0.5724], ["Ga", 0.5034, 0.0003, 0.5748], ["Ga", 0.6685, 0.3329, 0.5745], ["Ga", 0.8372, 0.6641, 0.5742], ["Ga", 0.8359, 0.1634, 0.5761], ["N", 0.1688, 0.6683, 0.5616], ["N", 0.336, 0.0024, 0.5624], ["N", 0.1689, 0.1652, 0.5629], ["N", 0.3363, 0.5016, 0.5618], ["N", 0.5027, 0.8309, 0.5618], ["N", 0.4987, 0.3323, 0.5626], ["N", 0.6713, 0.6672, 0.5612], ["N", 0.8383, 0.9995, 0.5612], ["N", 0.6703, 0.1655, 0.5626], ["N", 0.8355, 0.4994, 0.5612], ["N", 0.0053, 0.8337, 0.5637], ["N", 0.9996, 0.3289, 0.5618], ["Ga", 0.167, 0.6674, 0.5219], ["Ga", 0.3335, 0.0008, 0.5225], ["Ga", 0.1674, 0.1667, 0.5227], ["Ga", 0.3333, 0.5001, 0.5219], ["Ga", 0.4998, 0.8328, 0.5218], ["Ga", 0.4991, 0.3323, 0.5223], ["Ga", 0.6672, 0.6665, 0.5214], ["Ga", 0.8347, 0.0007, 0.5216], ["Ga", 0.6675, 0.1663, 0.5223], ["Ga", 0.8335, 0.4998, 0.5216], ["Ga", 0.0013, 0.8338, 0.5226], ["Ga", 0.9999, 0.3321, 0.5221], ["N", 0.0, 0.5, 0.5089], ["N", 0.1667, 0.8333, 0.5089], ["N", 0.0, 0.0, 0.5089], ["N", 0.1667, 0.3333, 0.5089], ["N", 0.3333, 0.6667, 0.5089], ["N", 0.3333, 0.1667, 0.5089], ["N", 0.5, 0.5, 0.5089], ["N", 0.6667, 0.8333, 0.5089], ["N", 0.5, 0.0, 0.5089], ["N", 0.6667, 0.3333, 0.5089], ["N", 0.8333, 0.6667, 0.5089], ["N", 0.8333, 0.1667, 0.5089], ["Ga", 0.0, 0.5, 0.4688], ["Ga", 0.1667, 0.8333, 0.4688], ["Ga", 0.0, 0.0, 0.4688], ["Ga", 0.1667, 0.3333, 0.4688], ["Ga", 0.3333, 0.6667, 0.4688], ["Ga", 0.3333, 0.1667, 0.4688], ["Ga", 0.5, 0.5, 0.4688], ["Ga", 0.6667, 0.8333, 0.4688], ["Ga", 0.5, 0.0, 0.4688], ["Ga", 0.6667, 0.3333, 0.4688], ["Ga", 0.8333, 0.6667, 0.4688], ["Ga", 0.8333, 0.1667, 0.4688], ["N", 0.1667, 0.6667, 0.4557], ["N", 0.3333, 1.0, 0.4557], ["N", 0.1667, 0.1667, 0.4557], ["N", 0.3333, 0.5, 0.4557], ["N", 0.5, 0.8333, 0.4557], ["N", 0.5, 0.3333, 0.4557], ["N", 0.6667, 0.6667, 0.4557], ["N", 0.8333, 1.0, 0.4557], ["N", 0.6667, 0.1667, 0.4557], ["N", 0.8333, 0.5, 0.4557], ["N", 0.0, 0.8333, 0.4557], ["N", 1.0, 0.3333, 0.4557], ["Ga", 0.1667, 0.6667, 0.4155], ["Ga", 0.3333, 1.0, 0.4155], ["Ga", 0.1667, 0.1667, 0.4155], ["Ga", 0.3333, 0.5, 0.4155], ["Ga", 0.5, 0.8333, 0.4155], ["Ga", 0.5, 0.3333, 0.4155], ["Ga", 0.6667, 0.6667, 0.4155], ["Ga", 0.8333, 1.0, 0.4155], ["Ga", 0.6667, 0.1667, 0.4155], ["Ga", 0.8333, 0.5, 0.4155], ["Ga", 0.0, 0.8333, 0.4155], ["Ga", 1.0, 0.3333, 0.4155], ["N", 0.0, 0.5, 0.4024], ["N", 0.1667, 0.8333, 0.4024], ["N", 0.0, 0.0, 0.4024], ["N", 0.1667, 0.3333, 0.4024], ["N", 0.3333, 0.6667, 0.4024], ["N", 0.3333, 0.1667, 0.4024], ["N", 0.5, 0.5, 0.4024], ["N", 0.6667, 0.8333, 0.4024], ["N", 0.5, 0.0, 0.4024], ["N", 0.6667, 0.3333, 0.4024], ["N", 0.8333, 0.6667, 0.4024], ["N", 0.8333, 0.1667, 0.4024], ["Ga", 0.0, 0.5, 0.3623], ["Ga", 0.1667, 0.8333, 0.3623], ["Ga", 0.0, 0.0, 0.3623], ["Ga", 0.1667, 0.3333, 0.3623], ["Ga", 0.3333, 0.6667, 0.3623], ["Ga", 0.3333, 0.1667, 0.3623], ["Ga", 0.5, 0.5, 0.3623], ["Ga", 0.6667, 0.8333, 0.3623], ["Ga", 0.5, 0.0, 0.3623], ["Ga", 0.6667, 0.3333, 0.3623], ["Ga", 0.8333, 0.6667, 0.3623], ["Ga", 0.8333, 0.1667, 0.3623], ["N", 0.1667, 0.6667, 0.3492], ["N", 0.3333, 1.0, 0.3492], ["N", 0.1667, 0.1667, 0.3492], ["N", 0.3333, 0.5, 0.3492], ["N", 0.5, 0.8333, 0.3492], ["N", 0.5, 0.3333, 0.3492], ["N", 0.6667, 0.6667, 0.3492], ["N", 0.8333, 1.0, 0.3492], ["N", 0.6667, 0.1667, 0.3492], ["N", 0.8333, 0.5, 0.3492], ["N", 0.0, 0.8333, 0.3492], ["N", 1.0, 0.3333, 0.3492], ["H", 0.3333, 1.0, 0.3283], ["H", 0.1667, 0.1667, 0.3283], ["H", 0.3333, 0.5, 0.3283], ["H", 0.5, 0.8333, 0.3283], ["H", 0.6667, 0.6667, 0.3283], ["H", 0.6667, 0.1667, 0.3283], ["H", 0.8333, 0.5, 0.3283], ["H", 0.0, 0.8333, 0.3283], ["H", 1.0, 0.3333, 0.3283], ["Ga", 0.9974, 0.5012, 0.9982], ["Ga", 0.1679, 0.8565, 0.9987], ["Ga", 0.9999, 0.0013, 0.9981], ["Ga", 0.1705, 0.3363, 0.0015], ["Ga", 0.3316, 0.6704, 0.9995], ["Ga", 0.3193, 0.158, 0.9997], ["Ga", 0.503, 0.5028, 0.9971], ["Ga", 0.6683, 0.8358, 0.0017], ["Ga", 0.5059, 0.0045, 0.0071], ["Ga", 0.6582, 0.3295, 0.0002], ["Ga", 0.8308, 0.6664, 0.9994], ["Ga", 0.8342, 0.1676, 0.9999], ["N", 0.1638, 0.6769, 0.0104], ["N", 0.3391, 0.0031, 0.0143], ["N", 0.1601, 0.167, 0.0145], ["N", 0.3384, 0.5066, 0.0128], ["N", 0.4994, 0.834, 0.0137], ["N", 0.4886, 0.3303, 0.0117], ["N", 0.6652, 0.6673, 0.0132], ["N", 0.834, 0.0017, 0.0137], ["N", 0.671, 0.1696, 0.0148], ["N", 0.8295, 0.4983, 0.0124], ["N", 0.9958, 0.8344, 0.0125], ["N", 0.0006, 0.3362, 0.0128], ["Ga", 0.1658, 0.668, 0.0519], ["Ga", 0.3324, 0.0001, 0.0544], ["Ga", 0.1651, 0.1664, 0.0536], ["Ga", 0.335, 0.5007, 0.0528], ["Ga", 0.4997, 0.8316, 0.0541], ["Ga", 0.4978, 0.3333, 0.0524], ["Ga", 0.6663, 0.6659, 0.053], ["Ga", 0.8345, 0.0008, 0.0532], ["Ga", 0.6693, 0.1688, 0.0544], ["Ga", 0.8335, 0.5001, 0.0526], ["Ga", 0.9991, 0.8336, 0.0528], ["Ga", 0.0002, 0.3337, 0.0528], ["N", 0.0, 0.5, 0.0664], ["N", 0.1667, 0.8333, 0.0664], ["N", 0.0, 0.0, 0.0664], ["N", 0.1667, 0.3333, 0.0664], ["N", 0.3333, 0.6667, 0.0664], ["N", 0.3333, 0.1667, 0.0664], ["N", 0.5, 0.5, 0.0664], ["N", 0.6667, 0.8333, 0.0664], ["N", 0.5, 0.0, 0.0664], ["N", 0.6667, 0.3333, 0.0664], ["N", 0.8333, 0.6667, 0.0664], ["N", 0.8333, 0.1667, 0.0664], ["Ga", 0.0, 0.5, 0.1065], ["Ga", 0.1667, 0.8333, 0.1065], ["Ga", 0.0, 0.0, 0.1065], ["Ga", 0.1667, 0.3333, 0.1065], ["Ga", 0.3333, 0.6667, 0.1065], ["Ga", 0.3333, 0.1667, 0.1065], ["Ga", 0.5, 0.5, 0.1065], ["Ga", 0.6667, 0.8333, 0.1065], ["Ga", 0.5, 0.0, 0.1065], ["Ga", 0.6667, 0.3333, 0.1065], ["Ga", 0.8333, 0.6667, 0.1065], ["Ga", 0.8333, 0.1667, 0.1065], ["N", 0.1667, 0.6667, 0.1196], ["N", 0.3333, 1.0, 0.1196], ["N", 0.1667, 0.1667, 0.1196], ["N", 0.3333, 0.5, 0.1196], ["N", 0.5, 0.8333, 0.1196], ["N", 0.5, 0.3333, 0.1196], ["N", 0.6667, 0.6667, 0.1196], ["N", 0.8333, 1.0, 0.1196], ["N", 0.6667, 0.1667, 0.1196], ["N", 0.8333, 0.5, 0.1196], ["N", 0.0, 0.8333, 0.1196], ["N", 1.0, 0.3333, 0.1196], ["Ga", 0.1667, 0.6667, 0.1598], ["Ga", 0.3333, 1.0, 0.1598], ["Ga", 0.1667, 0.1667, 0.1598], ["Ga", 0.3333, 0.5, 0.1598], ["Ga", 0.5, 0.8333, 0.1598], ["Ga", 0.5, 0.3333, 0.1598], ["Ga", 0.6667, 0.6667, 0.1598], ["Ga", 0.8333, 1.0, 0.1598], ["Ga", 0.6667, 0.1667, 0.1598], ["Ga", 0.8333, 0.5, 0.1598], ["Ga", 0.0, 0.8333, 0.1598], ["Ga", 1.0, 0.3333, 0.1598], ["N", 0.0, 0.5, 0.1729], ["N", 0.1667, 0.8333, 0.1729], ["N", 0.0, 0.0, 0.1729], ["N", 0.1667, 0.3333, 0.1729], ["N", 0.3333, 0.6667, 0.1729], ["N", 0.3333, 0.1667, 0.1729], ["N", 0.5, 0.5, 0.1729], ["N", 0.6667, 0.8333, 0.1729], ["N", 0.5, 0.0, 0.1729], ["N", 0.6667, 0.3333, 0.1729], ["N", 0.8333, 0.6667, 0.1729], ["N", 0.8333, 0.1667, 0.1729], ["Ga", 0.0, 0.5, 0.213], ["Ga", 0.1667, 0.8333, 0.213], ["Ga", 0.0, 0.0, 0.213], ["Ga", 0.1667, 0.3333, 0.213], ["Ga", 0.3333, 0.6667, 0.213], ["Ga", 0.3333, 0.1667, 0.213], ["Ga", 0.5, 0.5, 0.213], ["Ga", 0.6667, 0.8333, 0.213], ["Ga", 0.5, 0.0, 0.213], ["Ga", 0.6667, 0.3333, 0.213], ["Ga", 0.8333, 0.6667, 0.213], ["Ga", 0.8333, 0.1667, 0.213], ["N", 0.1667, 0.6667, 0.2261], ["N", 0.3333, 1.0, 0.2261], ["N", 0.1667, 0.1667, 0.2261], ["N", 0.3333, 0.5, 0.2261], ["N", 0.5, 0.8333, 0.2261], ["N", 0.5, 0.3333, 0.2261], ["N", 0.6667, 0.6667, 0.2261], ["N", 0.8333, 1.0, 0.2261], ["N", 0.6667, 0.1667, 0.2261], ["N", 0.8333, 0.5, 0.2261], ["N", 0.0, 0.8333, 0.2261], ["N", 1.0, 0.3333, 0.2261], ["H", 0.3333, 1.0, 0.2471], ["H", 0.1667, 0.1667, 0.2471], ["H", 0.3333, 0.5, 0.2471], ["H", 0.5, 0.8333, 0.2471], ["H", 0.6667, 0.6667, 0.2471], ["H", 0.6667, 0.1667, 0.2471], ["H", 0.8333, 0.5, 0.2471], ["H", 0.0, 0.8333, 0.2471], ["H", 1.0, 0.3333, 0.2471], ["O", 0.7879, 0.28, 0.7566], ["O", 0.9932, 0.4679, 0.9609], ["O", 0.7954, 0.5272, 0.7721], ["Si", 0.333, 0.2756, 0.8866], ["O", 0.5928, 0.0746, 0.6763], ["O", 0.372, 0.826, 0.6565], ["O", 0.4658, 0.8704, 0.8276], ["In", 0.5088, 0.3444, 0.6352], ["O", 0.8123, 0.3045, 0.8105], ["Si", 0.8981, 0.3388, 0.7823], ["O", 0.2056, 0.3337, 0.9648], ["Si", 0.5036, 0.9161, 0.8607], ["In", 0.1341, 0.1468, 0.9426], ["O", 0.9268, 0.8674, 0.7191], ["O", 0.1984, 0.6269, 0.8541], ["O", 0.0033, 0.4943, 0.6105], ["In", 0.5397, 0.7959, 0.7972], ["O", 0.1951, 0.2302, 0.8192], ["O", 0.3612, 0.9224, 0.8684], ["Si", 0.972, 0.6331, 0.7859], ["O", 0.8248, 0.111, 0.6127], ["In", 0.7688, 0.2595, 0.853], ["In", 0.8034, 0.0965, 0.6921], ["O", 0.26, 0.0162, 0.737], ["O", 0.7589, 0.894, 0.7837], ["O", 0.2858, 0.3299, 0.7143], ["In", 0.8756, 0.9788, 0.7472], ["O", 0.8173, 0.6541, 0.613], ["In", 0.3232, 0.5737, 0.8744], ["Si", 0.4009, 0.4672, 0.7855], ["O", 0.5653, 0.0923, 0.7347], ["O", 0.0735, 0.4676, 0.9037], ["O", 0.9871, 0.7552, 0.7629], ["O", 0.8007, 0.1384, 0.9622], ["O", 0.8283, 0.9799, 0.6596], ["O", 0.765, 0.9736, 0.9164], ["In", 0.1757, 0.0086, 0.6417], ["Si", 0.8402, 0.9358, 0.8138], ["In", 0.5009, 0.4541, 0.7209], ["Si", 0.6226, 0.2343, 0.7527], ["In", 0.7933, 0.3478, 0.9417], ["O", 0.955, 0.2565, 0.8669], ["O", 0.6875, 0.946, 0.7229], ["O", 0.2401, 0.3432, 0.7743], ["O", 0.7863, 0.6865, 0.8606], ["In", 0.1568, 0.4777, 0.6365], ["O", 0.7183, 0.8755, 0.8361], ["In", 0.6868, 0.4795, 0.8787], ["In", 0.6412, 0.2731, 0.6907], ["O", 0.2953, 0.1512, 0.8633], ["In", 0.1756, 0.4806, 0.9414], ["O", 0.6696, 0.3433, 0.6114], ["O", 0.3984, 0.5907, 0.8026], ["O", 0.8596, 0.4693, 0.8675], ["O", 0.0655, 0.7882, 0.8531], ["O", 0.9362, 0.8637, 0.8181], ["In", 0.1457, 0.9771, 0.7035], ["Si", 0.0927, 0.2017, 0.7927], ["In", 0.2518, 0.8148, 0.8305], ["O", 0.8091, 0.2628, 0.9066], ["O", 0.6635, 0.8611, 0.9637], ["O", 0.3137, 0.6779, 0.6128], ["O", 0.6244, 0.2848, 0.965], ["Si", 0.3466, 0.8326, 0.6242], ["O", 0.8443, 0.3012, 0.6919], ["Si", 0.845, 0.991, 0.6265], ["O", 0.0237, 0.5116, 0.6634], ["In", 0.7565, 0.8597, 0.8808], ["O", 0.5399, 0.5358, 0.6118], ["O", 0.0633, 0.0701, 0.7723], ["O", 0.941, 0.004, 0.9605], ["Si", 0.6846, 0.6711, 0.6237], ["O", 0.2443, 0.3478, 0.8746], ["In", 0.1242, 0.3349, 0.7369], ["O", 0.6033, 0.3172, 0.8429], ["O", 0.0943, 0.4743, 0.7161], ["Si", 0.7071, 0.5969, 0.9405], ["Si", 0.9657, 0.2965, 0.8995], ["In", 0.5133, 0.6961, 0.9377], ["O", 0.9089, 0.5589, 0.7049], ["O", 0.7149, 0.8299, 0.6118], ["O", 0.2269, 0.4116, 0.6684], ["O", 0.8334, 0.6733, 0.9623], ["O", 0.8858, 0.6108, 0.8172], ["O", 0.6058, 0.3345, 0.7283], ["In", 0.0523, 0.6235, 0.8829], ["Si", 0.9778, 0.4674, 0.696], ["O", 0.1643, 0.1396, 0.6738], ["Si", 0.9151, 0.7381, 0.8387], ["O", 0.2091, 0.8514, 0.6154], ["O", 0.6479, 0.0576, 0.8643], ["O", 0.11, 0.7841, 0.9097], ["O", 0.6828, 0.6923, 0.9174], ["In", 0.8253, 0.7851, 0.6821], ["O", 0.549, 0.233, 0.7805], ["O", 0.1959, 0.0281, 0.973], ["O", 0.0353, 0.236, 0.9202], ["O", 0.3498, 0.5577, 0.915], ["O", 0.67, 0.6731, 0.6555], ["O", 0.9872, 0.981, 0.8764], ["O", 0.484, 0.9602, 0.6111], ["O", 0.0058, 0.5043, 0.7795], ["O", 0.431, 0.3441, 0.6741], ["O", 0.9444, 0.1048, 0.8155], ["In", 0.6781, 0.4142, 0.8049], ["O", 0.424, 0.8671, 0.7082], ["O", 0.9675, 0.1469, 0.72], ["O", 0.3279, 0.0161, 0.6762], ["O", 0.9886, 0.9943, 0.615], ["O", 0.0303, 0.855, 0.6681], ["O", 0.7384, 0.4918, 0.9222], ["O", 0.3388, 0.6657, 0.9623], ["O", 0.4848, 0.851, 0.7615], ["In", 0.0717, 0.1644, 0.8547], ["O", 0.4881, 0.3977, 0.8905], ["Si", 0.7966, 0.0007, 0.9481], ["In", 0.835, 0.6331, 0.7352], ["In", 0.854, 0.4856, 0.6359], ["Si", 0.4271, 0.9473, 0.6801], ["O", 0.4751, 0.4034, 0.8057], ["O", 0.2635, 0.1614, 0.9119], ["In", 0.3889, 0.2059, 0.824], ["Si", 0.5367, 0.9315, 0.7335], ["O", 0.4929, 0.5293, 0.7581], ["O", 0.2884, 0.0088, 0.8103], ["Si", 0.2688, 0.3051, 0.6805], ["O", 0.3363, 0.1687, 0.616], ["O", 0.5171, 0.7875, 0.8767], ["O", 0.6829, 0.629, 0.7108], ["O", 0.9956, 0.2658, 0.7768], ["In", 0.1791, 0.9541, 0.8857], ["O", 0.5577, 0.5411, 0.9594], ["In", 0.1772, 0.9422, 0.7742], ["O", 0.6878, 0.4196, 0.6615], ["O", 0.1866, 0.3476, 0.612], ["O", 0.136, 0.7485, 0.7958]]}, "structure_after_r2scan": {"lattice_angstrom": [[9.567, 5.524, 0.0], [-9.567, 5.524, 0.0], [0.0, 0.0, 48.77]], "sites_fractional": [["Ga", 0.0005, 0.4964, 0.5737], ["Ga", 0.1725, 0.8338, 0.5763], ["Ga", 0.0028, 0.0005, 0.5758], ["Ga", 0.1679, 0.3327, 0.5765], ["Ga", 0.3324, 0.6636, 0.5748], ["Ga", 0.3339, 0.1658, 0.5774], ["Ga", 0.5021, 0.5019, 0.5737], ["Ga", 0.6711, 0.8342, 0.5725], ["Ga", 0.5023, 0.999, 0.5751], ["Ga", 0.6674, 0.3325, 0.5747], ["Ga", 0.837, 0.6634, 0.5743], ["Ga", 0.8356, 0.163, 0.5763], ["N", 0.1677, 0.6672, 0.5618], ["N", 0.3357, 0.0016, 0.5624], ["N", 0.1683, 0.1649, 0.563], ["N", 0.3358, 0.501, 0.5619], ["N", 0.5021, 0.83, 0.5619], ["N", 0.4981, 0.3321, 0.5625], ["N", 0.6715, 0.6672, 0.5612], ["N", 0.8376, 0.9988, 0.5613], ["N", 0.6694, 0.1647, 0.5628], ["N", 0.8345, 0.4987, 0.5612], ["N", 0.0048, 0.8333, 0.5636], ["N", 0.9993, 0.3284, 0.5619], ["Ga", 0.1667, 0.6672, 0.522], ["Ga", 0.3335, 0.0008, 0.5225], ["Ga", 0.1674, 0.1668, 0.5228], ["Ga", 0.3331, 0.5, 0.5221], ["Ga", 0.4997, 0.8327, 0.5219], ["Ga", 0.4989, 0.3323, 0.5223], ["Ga", 0.6673, 0.6665, 0.5214], ["Ga", 0.8347, 0.0008, 0.5217], ["Ga", 0.6675, 0.1663, 0.5225], ["Ga", 0.8335, 0.4997, 0.5217], ["Ga", 0.0012, 0.8338, 0.5226], ["Ga", 0.9998, 0.3321, 0.5223], ["N", 0.0, 0.5, 0.5089], ["N", 0.1667, 0.8333, 0.5089], ["N", 0.0, 0.0, 0.5089], ["N", 0.1667, 0.3333, 0.5089], ["N", 0.3333, 0.6667, 0.5089], ["N", 0.3333, 0.1667, 0.5089], ["N", 0.5, 0.5, 0.5089], ["N", 0.6667, 0.8333, 0.5089], ["N", 0.5, 0.0, 0.5089], ["N", 0.6667, 0.3333, 0.5089], ["N", 0.8333, 0.6667, 0.5089], ["N", 0.8333, 0.1667, 0.5089], ["Ga", 0.0, 0.5, 0.4688], ["Ga", 0.1667, 0.8333, 0.4688], ["Ga", 0.0, 0.0, 0.4688], ["Ga", 0.1667, 0.3333, 0.4688], ["Ga", 0.3333, 0.6667, 0.4688], ["Ga", 0.3333, 0.1667, 0.4688], ["Ga", 0.5, 0.5, 0.4688], ["Ga", 0.6667, 0.8333, 0.4688], ["Ga", 0.5, 0.0, 0.4688], ["Ga", 0.6667, 0.3333, 0.4688], ["Ga", 0.8333, 0.6667, 0.4688], ["Ga", 0.8333, 0.1667, 0.4688], ["N", 0.1667, 0.6667, 0.4557], ["N", 0.3333, 1.0, 0.4557], ["N", 0.1667, 0.1667, 0.4557], ["N", 0.3333, 0.5, 0.4557], ["N", 0.5, 0.8333, 0.4557], ["N", 0.5, 0.3333, 0.4557], ["N", 0.6667, 0.6667, 0.4557], ["N", 0.8333, 1.0, 0.4557], ["N", 0.6667, 0.1667, 0.4557], ["N", 0.8333, 0.5, 0.4557], ["N", 0.0, 0.8333, 0.4557], ["N", 1.0, 0.3333, 0.4557], ["Ga", 0.1667, 0.6667, 0.4155], ["Ga", 0.3333, 1.0, 0.4155], ["Ga", 0.1667, 0.1667, 0.4155], ["Ga", 0.3333, 0.5, 0.4155], ["Ga", 0.5, 0.8333, 0.4155], ["Ga", 0.5, 0.3333, 0.4155], ["Ga", 0.6667, 0.6667, 0.4155], ["Ga", 0.8333, 1.0, 0.4155], ["Ga", 0.6667, 0.1667, 0.4155], ["Ga", 0.8333, 0.5, 0.4155], ["Ga", 0.0, 0.8333, 0.4155], ["Ga", 1.0, 0.3333, 0.4155], ["N", 0.0, 0.5, 0.4024], ["N", 0.1667, 0.8333, 0.4024], ["N", 0.0, 0.0, 0.4024], ["N", 0.1667, 0.3333, 0.4024], ["N", 0.3333, 0.6667, 0.4024], ["N", 0.3333, 0.1667, 0.4024], ["N", 0.5, 0.5, 0.4024], ["N", 0.6667, 0.8333, 0.4024], ["N", 0.5, 0.0, 0.4024], ["N", 0.6667, 0.3333, 0.4024], ["N", 0.8333, 0.6667, 0.4024], ["N", 0.8333, 0.1667, 0.4024], ["Ga", 0.0, 0.5, 0.3623], ["Ga", 0.1667, 0.8333, 0.3623], ["Ga", 0.0, 0.0, 0.3623], ["Ga", 0.1667, 0.3333, 0.3623], ["Ga", 0.3333, 0.6667, 0.3623], ["Ga", 0.3333, 0.1667, 0.3623], ["Ga", 0.5, 0.5, 0.3623], ["Ga", 0.6667, 0.8333, 0.3623], ["Ga", 0.5, 0.0, 0.3623], ["Ga", 0.6667, 0.3333, 0.3623], ["Ga", 0.8333, 0.6667, 0.3623], ["Ga", 0.8333, 0.1667, 0.3623], ["N", 0.1667, 0.6667, 0.3492], ["N", 0.3333, 1.0, 0.3492], ["N", 0.1667, 0.1667, 0.3492], ["N", 0.3333, 0.5, 0.3492], ["N", 0.5, 0.8333, 0.3492], ["N", 0.5, 0.3333, 0.3492], ["N", 0.6667, 0.6667, 0.3492], ["N", 0.8333, 1.0, 0.3492], ["N", 0.6667, 0.1667, 0.3492], ["N", 0.8333, 0.5, 0.3492], ["N", 0.0, 0.8333, 0.3492], ["N", 1.0, 0.3333, 0.3492], ["H", 0.3333, 1.0, 0.3283], ["H", 0.1667, 0.1667, 0.3283], ["H", 0.3333, 0.5, 0.3283], ["H", 0.5, 0.8333, 0.3283], ["H", 0.6667, 0.6667, 0.3283], ["H", 0.6667, 0.1667, 0.3283], ["H", 0.8333, 0.5, 0.3283], ["H", 0.0, 0.8333, 0.3283], ["H", 1.0, 0.3333, 0.3283], ["Ga", 0.997, 0.5007, 0.9984], ["Ga", 0.1677, 0.8526, 0.9995], ["Ga", 0.0038, 0.003, 0.9975], ["Ga", 0.171, 0.3372, 0.0016], ["Ga", 0.3324, 0.6705, 0.9994], ["Ga", 0.3195, 0.1593, 0.9996], ["Ga", 0.5035, 0.504, 0.9969], ["Ga", 0.6691, 0.837, 0.0014], ["Ga", 0.5064, 0.0055, 0.0065], ["Ga", 0.6589, 0.3303, 0.0004], ["Ga", 0.8307, 0.6669, 0.9993], ["Ga", 0.8346, 0.1674, 0.9999], ["N", 0.1643, 0.676, 0.0107], ["N", 0.3388, 0.0033, 0.014], ["N", 0.161, 0.1684, 0.0147], ["N", 0.3393, 0.5072, 0.0129], ["N", 0.4998, 0.835, 0.0135], ["N", 0.4892, 0.3314, 0.0117], ["N", 0.6656, 0.6684, 0.0131], ["N", 0.8355, 0.0019, 0.0136], ["N", 0.6713, 0.17, 0.0148], ["N", 0.8301, 0.4994, 0.0126], ["N", 0.9968, 0.8349, 0.0124], ["N", 0.0009, 0.3363, 0.0129], ["Ga", 0.1658, 0.6677, 0.052], ["Ga", 0.3328, 0.0004, 0.0542], ["Ga", 0.1649, 0.1664, 0.0536], ["Ga", 0.3351, 0.5007, 0.0527], ["Ga", 0.4999, 0.8319, 0.0539], ["Ga", 0.4976, 0.3335, 0.0523], ["Ga", 0.6662, 0.6661, 0.0529], ["Ga", 0.8347, 0.0007, 0.053], ["Ga", 0.6692, 0.1687, 0.0543], ["Ga", 0.8335, 0.5002, 0.0526], ["Ga", 0.9987, 0.8338, 0.0527], ["Ga", 0.0002, 0.3336, 0.0528], ["N", 0.0, 0.5, 0.0664], ["N", 0.1667, 0.8333, 0.0664], ["N", 0.0, 0.0, 0.0664], ["N", 0.1667, 0.3333, 0.0664], ["N", 0.3333, 0.6667, 0.0664], ["N", 0.3333, 0.1667, 0.0664], ["N", 0.5, 0.5, 0.0664], ["N", 0.6667, 0.8333, 0.0664], ["N", 0.5, 0.0, 0.0664], ["N", 0.6667, 0.3333, 0.0664], ["N", 0.8333, 0.6667, 0.0664], ["N", 0.8333, 0.1667, 0.0664], ["Ga", 0.0, 0.5, 0.1065], ["Ga", 0.1667, 0.8333, 0.1065], ["Ga", 0.0, 0.0, 0.1065], ["Ga", 0.1667, 0.3333, 0.1065], ["Ga", 0.3333, 0.6667, 0.1065], ["Ga", 0.3333, 0.1667, 0.1065], ["Ga", 0.5, 0.5, 0.1065], ["Ga", 0.6667, 0.8333, 0.1065], ["Ga", 0.5, 0.0, 0.1065], ["Ga", 0.6667, 0.3333, 0.1065], ["Ga", 0.8333, 0.6667, 0.1065], ["Ga", 0.8333, 0.1667, 0.1065], ["N", 0.1667, 0.6667, 0.1196], ["N", 0.3333, 1.0, 0.1196], ["N", 0.1667, 0.1667, 0.1196], ["N", 0.3333, 0.5, 0.1196], ["N", 0.5, 0.8333, 0.1196], ["N", 0.5, 0.3333, 0.1196], ["N", 0.6667, 0.6667, 0.1196], ["N", 0.8333, 1.0, 0.1196], ["N", 0.6667, 0.1667, 0.1196], ["N", 0.8333, 0.5, 0.1196], ["N", 0.0, 0.8333, 0.1196], ["N", 1.0, 0.3333, 0.1196], ["Ga", 0.1667, 0.6667, 0.1598], ["Ga", 0.3333, 1.0, 0.1598], ["Ga", 0.1667, 0.1667, 0.1598], ["Ga", 0.3333, 0.5, 0.1598], ["Ga", 0.5, 0.8333, 0.1598], ["Ga", 0.5, 0.3333, 0.1598], ["Ga", 0.6667, 0.6667, 0.1598], ["Ga", 0.8333, 1.0, 0.1598], ["Ga", 0.6667, 0.1667, 0.1598], ["Ga", 0.8333, 0.5, 0.1598], ["Ga", 0.0, 0.8333, 0.1598], ["Ga", 1.0, 0.3333, 0.1598], ["N", 0.0, 0.5, 0.1729], ["N", 0.1667, 0.8333, 0.1729], ["N", 0.0, 0.0, 0.1729], ["N", 0.1667, 0.3333, 0.1729], ["N", 0.3333, 0.6667, 0.1729], ["N", 0.3333, 0.1667, 0.1729], ["N", 0.5, 0.5, 0.1729], ["N", 0.6667, 0.8333, 0.1729], ["N", 0.5, 0.0, 0.1729], ["N", 0.6667, 0.3333, 0.1729], ["N", 0.8333, 0.6667, 0.1729], ["N", 0.8333, 0.1667, 0.1729], ["Ga", 0.0, 0.5, 0.213], ["Ga", 0.1667, 0.8333, 0.213], ["Ga", 0.0, 0.0, 0.213], ["Ga", 0.1667, 0.3333, 0.213], ["Ga", 0.3333, 0.6667, 0.213], ["Ga", 0.3333, 0.1667, 0.213], ["Ga", 0.5, 0.5, 0.213], ["Ga", 0.6667, 0.8333, 0.213], ["Ga", 0.5, 0.0, 0.213], ["Ga", 0.6667, 0.3333, 0.213], ["Ga", 0.8333, 0.6667, 0.213], ["Ga", 0.8333, 0.1667, 0.213], ["N", 0.1667, 0.6667, 0.2261], ["N", 0.3333, 1.0, 0.2261], ["N", 0.1667, 0.1667, 0.2261], ["N", 0.3333, 0.5, 0.2261], ["N", 0.5, 0.8333, 0.2261], ["N", 0.5, 0.3333, 0.2261], ["N", 0.6667, 0.6667, 0.2261], ["N", 0.8333, 1.0, 0.2261], ["N", 0.6667, 0.1667, 0.2261], ["N", 0.8333, 0.5, 0.2261], ["N", 0.0, 0.8333, 0.2261], ["N", 1.0, 0.3333, 0.2261], ["H", 0.3333, 1.0, 0.2471], ["H", 0.1667, 0.1667, 0.2471], ["H", 0.3333, 0.5, 0.2471], ["H", 0.5, 0.8333, 0.2471], ["H", 0.6667, 0.6667, 0.2471], ["H", 0.6667, 0.1667, 0.2471], ["H", 0.8333, 0.5, 0.2471], ["H", 0.0, 0.8333, 0.2471], ["H", 1.0, 0.3333, 0.2471], ["O", 0.7802, 0.2787, 0.7565], ["O", 0.9931, 0.4692, 0.9612], ["O", 0.7917, 0.5274, 0.7716], ["Si", 0.3335, 0.2807, 0.8859], ["O", 0.5956, 0.068, 0.6754], ["O", 0.3633, 0.8228, 0.6566], ["O", 0.464, 0.8705, 0.8279], ["In", 0.5026, 0.3438, 0.6356], ["O", 0.8058, 0.3018, 0.8102], ["Si", 0.8914, 0.3363, 0.7819], ["O", 0.2056, 0.3352, 0.9649], ["Si", 0.4998, 0.9175, 0.861], ["In", 0.1353, 0.1497, 0.9422], ["O", 0.9261, 0.8717, 0.7192], ["O", 0.1947, 0.6269, 0.8539], ["O", 0.9942, 0.4886, 0.6108], ["In", 0.5342, 0.8, 0.7961], ["O", 0.1943, 0.2305, 0.8183], ["O", 0.3552, 0.9201, 0.8685], ["Si", 0.969, 0.6323, 0.7857], ["O", 0.8244, 0.1105, 0.6128], ["In", 0.7664, 0.2614, 0.8528], ["In", 0.8055, 0.098, 0.6918], ["O", 0.2586, 0.0139, 0.7371], ["O", 0.7541, 0.8993, 0.7847], ["O", 0.2796, 0.3315, 0.7143], ["In", 0.8729, 0.9827, 0.7474], ["O", 0.8165, 0.6525, 0.6129], ["In", 0.3226, 0.5773, 0.8742], ["Si", 0.3977, 0.4709, 0.7844], ["O", 0.5616, 0.0991, 0.7325], ["O", 0.0702, 0.471, 0.9039], ["O", 0.9827, 0.7557, 0.7632], ["O", 0.7993, 0.1387, 0.9625], ["O", 0.8291, 0.9783, 0.6596], ["O", 0.7669, 0.9764, 0.9163], ["In", 0.1761, 0.0092, 0.6419], ["Si", 0.8379, 0.9411, 0.8145], ["In", 0.4968, 0.4596, 0.719], ["Si", 0.6163, 0.2374, 0.7522], ["In", 0.793, 0.3523, 0.9415], ["O", 0.9512, 0.2552, 0.8672], ["O", 0.6871, 0.9525, 0.7236], ["O", 0.2344, 0.3479, 0.7741], ["O", 0.7853, 0.689, 0.8603], ["In", 0.1475, 0.476, 0.6366], ["O", 0.724, 0.8881, 0.8383], ["In", 0.6851, 0.4812, 0.8778], ["In", 0.6313, 0.26, 0.6918], ["O", 0.2972, 0.1562, 0.8627], ["In", 0.1747, 0.4806, 0.9411], ["O", 0.6642, 0.344, 0.6114], ["O", 0.397, 0.5948, 0.802], ["O", 0.8578, 0.4696, 0.8677], ["O", 0.0628, 0.79, 0.8525], ["O", 0.931, 0.8654, 0.8179], ["In", 0.1453, 0.9787, 0.7039], ["Si", 0.0908, 0.204, 0.792], ["In", 0.249, 0.815, 0.8302], ["O", 0.8071, 0.2624, 0.9071], ["O", 0.6631, 0.8621, 0.9635], ["O", 0.3087, 0.675, 0.6129], ["O", 0.6246, 0.286, 0.9652], ["Si", 0.3421, 0.8299, 0.6242], ["O", 0.8392, 0.3016, 0.6928], ["Si", 0.8449, 0.9905, 0.6266], ["O", 0.0143, 0.5122, 0.6635], ["In", 0.7618, 0.8635, 0.8812], ["O", 0.5388, 0.5374, 0.6117], ["O", 0.0606, 0.0706, 0.7721], ["O", 0.9411, 0.0065, 0.9602], ["Si", 0.6846, 0.6707, 0.6236], ["O", 0.2445, 0.3523, 0.8737], ["In", 0.1193, 0.3409, 0.7364], ["O", 0.6001, 0.3208, 0.8424], ["O", 0.0842, 0.4819, 0.7174], ["Si", 0.7059, 0.5984, 0.9403], ["Si", 0.964, 0.2992, 0.8996], ["In", 0.5123, 0.6994, 0.9367], ["O", 0.8982, 0.5619, 0.7042], ["O", 0.7146, 0.8296, 0.612], ["O", 0.1913, 0.3949, 0.6699], ["O", 0.8319, 0.671, 0.9623], ["O", 0.882, 0.612, 0.8167], ["O", 0.5993, 0.3384, 0.7281], ["In", 0.0498, 0.6271, 0.8827], ["Si", 0.9687, 0.47, 0.6963], ["O", 0.1641, 0.1379, 0.6741], ["Si", 0.9127, 0.7399, 0.838], ["O", 0.2062, 0.8501, 0.6152], ["O", 0.6387, 0.0634, 0.8652], ["O", 0.1047, 0.789, 0.9092], ["O", 0.6845, 0.6965, 0.9174], ["In", 0.8278, 0.7844, 0.6821], ["O", 0.5427, 0.231, 0.7803], ["O", 0.1944, 0.0341, 0.9728], ["O", 0.0373, 0.2422, 0.9203], ["O", 0.3484, 0.5571, 0.9147], ["O", 0.6733, 0.6705, 0.6554], ["O", 0.9915, 0.9871, 0.8766], ["O", 0.4809, 0.9568, 0.6113], ["O", 0.0, 0.5017, 0.7798], ["O", 0.4209, 0.3615, 0.6726], ["O", 0.9445, 0.1099, 0.8156], ["In", 0.6741, 0.4155, 0.8043], ["O", 0.4227, 0.8666, 0.7078], ["O", 0.9674, 0.1501, 0.7198], ["O", 0.3382, 0.0266, 0.6763], ["O", 0.9881, 0.9938, 0.615], ["O", 0.0343, 0.8556, 0.6684], ["O", 0.7356, 0.4927, 0.9219], ["O", 0.3386, 0.6658, 0.9623], ["O", 0.4815, 0.8652, 0.7616], ["In", 0.0721, 0.1693, 0.8541], ["O", 0.4879, 0.4048, 0.89], ["Si", 0.7966, 0.0026, 0.9481], ["In", 0.8297, 0.637, 0.7353], ["In", 0.8441, 0.4794, 0.6367], ["Si", 0.4282, 0.947, 0.6796], ["O", 0.4722, 0.4065, 0.8044], ["O", 0.2659, 0.1681, 0.9114], ["In", 0.3859, 0.2076, 0.8228], ["Si", 0.5353, 0.9378, 0.733], ["O", 0.4864, 0.5322, 0.7568], ["O", 0.2829, 0.0083, 0.8104], ["Si", 0.257, 0.3051, 0.6806], ["O", 0.3339, 0.1672, 0.6159], ["O", 0.5138, 0.7902, 0.8774], ["O", 0.6793, 0.6371, 0.7109], ["O", 0.9875, 0.2621, 0.7761], ["In", 0.1773, 0.9583, 0.8849], ["O", 0.557, 0.5439, 0.9592], ["In", 0.1725, 0.9412, 0.7741], ["O", 0.6747, 0.4055, 0.6623], ["O", 0.1838, 0.3483, 0.6125], ["O", 0.133, 0.7462, 0.7956]]}, "definitions": "The barrier for holes is the channel's valence edge less the insulator's, and that for electrons is the insulator's conduction edge less the channel's. By our own rule, the glass's valence edge passes over one filled level for every 20 anions, which in oxides usually puts it 0.2 to 0.7 eV under the highest, and with nitrogen can put it further. Its conduction edge passes over up to as many empty levels that are spread over fewer than ten atoms.", "run_times": ["r²SCAN and HSE06 on the channel's crystal (4 atoms): 11 s on 16 vCPUs (Intel Xeon).", "melt, quench and vibrations of the glass with PET-MAD, 6 runs (116 atoms): 1,939 to 2,180 s each on 4 vCPUs (AMD EPYC).", "r²SCAN relaxation of the glass in the DFT code, 6 runs (116 atoms): 152 to 757 s each on 16 vCPUs (AMD EPYC, Intel Xeon).", "levels of the glass in the DFT code, once with HSE06 and twice with dielectric-dependent PBE0, 6 runs (116 atoms): 244 to 493 s each on 16 vCPUs (AMD EPYC, Intel Xeon).", "melt and quench of the insulator on the channel with PET-MAD, 10 runs (304 atoms): 893 to 2,188 s each on 16 vCPUs (AMD EPYC, Intel Xeon).", "r²SCAN relaxation of the stack in the DFT code, 10 runs (394 atoms): 337 to 1,380 s each on 16 vCPUs (AMD EPYC, Intel Xeon)."]}